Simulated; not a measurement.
{"formula": "NaSr2NpO6", "space_group": "P2_1/c", "property": "refractive index and optical absorption", "method": {"name": "r²SCAN by independent particles, moved to HSE06's gap, without excitons, local fields, phonons or spin–orbit coupling", "program": "dft", "known_error": "In our tests on 54 crystals with direct gaps over 1.2 eV, it missed the refractive index measured below the gap by 3% on average, while Abbe numbers were about a quarter too high, and absorption near the edge was often only half the measured."}, "notes": ["The onsets share the error of HSE06's gap. In our three tests on gaps that end in an empty f level, HSE06 without spin–orbit coupling lay 0 to 1.1 eV above the measured optical gap.", "Coordinates of k are in the reciprocal axes of the conventional cell.", "The remaining notes are on the crystal's structure and ground state.", "Where empty 5f levels set the gap, that in r²SCAN can be far narrower than a hybrid functional's, and we haven't tested it against measurement.", "With spin–orbit coupling a gap in r²SCAN is usually too narrow, so it needn't be nearer the real one than the gap without."], "caution": "Some of these results are doubtful; see the notes after them.", "values": {"refractive_index_at_long_wavelengths": 1.95, "electronic_permittivity": 3.82, "refractive_index_at_589_nm": 2.01, "refractive_index_at_589_nm_by_polarisation": {"at 9° from c": 2.0, "along b": 2.01, "nearly perpendicular to the bc plane": 2.02}, "birefringence_at_long_wavelengths": 0.02, "birefringence_at_589_nm": 0.022, "abbe_number": 23, "onset_of_direct_absorption_at_1_per_μm_eV": 3.27, "onset_above_band_gap_eV": 0.09, "onset_of_direct_absorption_at_10_per_μm_eV": 4.39, "direct_absorption_at_589_nm_per_μm": 0, "efficiency_of_an_ideal_solar_cell_0.5_μm_thick_by_direct_absorption_percent": 1.6}, "structure": {"cell": {"a": 5.881, "b": 6.076, "c": 10.112, "beta": 124.62}, "sites": [["Na", "2a", 0, 0, 0], ["Sr", "4e", 0.2301, 0.0536, 0.7455], ["Np", "2d", 0.5, 0, 0.5], ["O", "4e", 0.1769, 0.1815, 0.4544], ["O", "4e", 0.2596, 0.7289, 0.4368], ["O", "4e", 0.3766, 0.0447, 0.2719]], "relaxed_in": "r²SCAN", "starting_structure": "a calculated one from the Alexandria database"}, "ground_state": {"method": "r²SCAN", "program": "dft", "energy_above_hull_meV_per_atom": 0, "magnetic_order": "none"}, "notes_on_the_results": {"notes": ["Every transition is moved up by 1.77 eV, which makes the least direct gap 3.19 eV, as in HSE06. That is also its band gap.", "The transition across r²SCAN's least direct gap, at the zone-boundary point k = (0.5, 0, 0), is forbidden or nearly so: its Kane energy 2|p|²/m is under 0.01 eV. No transition at that point up to 3.0 eV higher has a mean Kane energy of 1 eV.", "Some polarisation reaches 1 per μm at 3.26 eV, and each has done so by 3.44 eV. But they don't all reach it at once until 4.26 eV.", "Up to 10 eV, the mean ε₂, smoothed by 0.1 eV, has peaks of 5.6 at 5.0 eV, 2.3 at 6.6 eV, 8.4 at 7.6 eV and 6.0 at 8.8 eV.", "Sunlight (AM1.5G) offers 1.1 mA/cm² above the band gap of 3.19 eV, of which a film 500 nm thick on a mirror, with no reflection at its front, absorbs 0.6. With only the radiative loss of a perfect absorber with that gap, a film's efficiency would be 1.6%. That is as uncertain as the absorption near the edge.", "The shift exceeds the gap that it corrects, so the strength of the absorption near the edge is uncertain. With an empty 5f shell, the real absorption can begin far under HSE06's gap. UO₃'s begins about 1 eV under it (Wei et al., Chem. Sci. 16, 6744, 2025), and uranyl salts absorb from 2.5 eV (Skrodzki et al., Sci. Rep. 8, 11629, 2018), though our HSE06 gives UO₂F₂ a gap of 5.0 eV. If p, d or f levels of Np form a band edge, spin–orbit coupling mixes them, which can brighten a weak or forbidden transition, though not one that parity forbids, and can shrink the spread between polarisations. r²SCAN misplaces the f levels of Np, so the transitions from or to them are unreliable.", "Spin–orbit coupling, which is left out, narrows the least direct gap by 0.32 eV, and may move the onsets by as much. A solar cell's efficiency could be far from this one."]}, "run_times": {"this_property": ["HSE06 single point with band energies (20 atoms, 60 k-points, bands at 6 k-points): 4.2 min on 16 vCPUs (Intel Xeon).", "r²SCAN single point with independent-particle optics, 2 runs (20 atoms, 60 k-points): 58 s (1 k-point for the optics, 71 empty bands) and 14 min (107 empty bands, k·p interpolation between the k-points) on 4 vCPUs (Intel Xeon).", "Together these used 2.1 vCPU-hours."]}}